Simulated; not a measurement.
{"property": "core-level binding energies and their shifts (XPS)", "surface": "bare Si(100), with buckled dimers (p(2×2))", "species": "N2O (nitrous oxide), adsorbed whole. 2 of its N are each bonded to 1 Si of the surface.", "structure_from": "r²SCAN+rVV10 in our DFT code relaxed it, after a search with a learned potential. It's the lowest structure found in which the adsorbate stays whole, but the search also met a lower product of a reaction. In that functional it lies at -1.09 eV from the clean slab and the free adsorbate.", "series": ["Core levels after adsorption of oxidants on bare Si(100), with buckled dimers (p(2×2)), changing the oxidant", "Core levels after adsorption of N2O on the bare (100) faces of group IV, changing the crystal", "Core levels after adsorption of N2O on Si(100), changing how the surface is ended"], "slab": "The slab was cut from the bulk crystal, with 7 atomic layers and an H-capped back. The lowest 2 layers and their H are held. Here its cell has 56 Si, 16 H, 2 N and O in all, on 1.18 nm², which makes 0.85 of the added species per nm². The p(2×2) buckling stands in for the real face's closely related c(4×2).", "definition": "A binding energy is the energy that takes one electron out of that atom's core shell, with the other electrons relaxed and the nuclei held, as in the main line of an X-ray photoelectron spectrum (XPS). It counts from the clean face's vacuum level, with the substrate's own lines held where they are on the clean face, as spectra are aligned in practice. A measured spectrum counts from the sample's Fermi level, and so lies several eV lower, so it's the distances between the lines here, the substrate's included, that compare with one. A shift is this line less the other, so that a positive one is a higher binding energy. Its initial-state part is the change in the depth of the shell's Kohn–Sham level without a hole, and its final-state part is the rest, which is negative where the hole is better screened. Satellites, multiplets and vibrations are left out.", "method": "Plane-wave PAW DFT in VASP 6.6.1, in r²SCAN, HSE06 and PBEsol, all on that one structure, with a cutoff of 450 eV, real-space projectors, Gaussian smearing of 0.05 eV, a shifted 2×2 mesh, and the Coulomb kernel cut off across the vacuum. The PAW files are Si_GW, H, N_GW and O. Each energy is the difference of two self-consistent total energies, with and without the hole (ΔSCF). The hole is spherical and has no spin, and the rest of the core is frozen. The runs have no spin. The electron leaves the slab. Our own classical correction turns the thin slab, with a hole in every cell, into a thick solid with one hole. It treats the hole as a charge in a layered dielectric (after Komsa and Pasquarello, Phys. Rev. Lett. 110, 095505, 2013), whose permittivity is the slab's own answer to a field in r²SCAN. With a hole the bands' fillings are held, with few or no empty bands, so VASP's warnings of too few bands and of their order are expected. The energy is minimised until a step gains under 3 meV, or for at most 16 steps (twice, if those still gain over 30), in PBEsol from the ground state's orbitals, and then in each other functional from the last one's. That aims at the state which grows out of the ground state, though where the hole pulls an empty level down, electrons can drift into it. HSE06 took one point of that mesh, plus r²SCAN's change from there to the whole mesh. Charges are Bader's, from critic2, and count the hole's own. They're only a rough guide to a shift, since a hole makes its atom's basin swell, and the border between two atoms of one element moves easily. So a species' gain of Bader electrons overstates what the hole draws from the slab, most of all where its atom is bonded to the surface. A bond here is a distance within about 0.4 Å of the sum of two covalent radii.", "scale": "The calculation gives only differences, so each functional is made to match one measured line of each element, which no shift depends on: N 1s at 405.52 eV in NH3 gas (as given by Jana and Herbert, 2023); O 1s at 539.9 eV in H2O gas (as given by Ozaki et al., 2016); Si 2p3/2 at 107.1 eV in SiH4 gas (our estimate from the 107.3 eV that Ozaki et al., 2016 give for Si 2p, which we take for the doublet's centre).", "known_errors": "Our lab check was on bare and ended faces of Si, Ge, diamond and SiC, small organic molecules on Si and Ge, and bare III–V faces. r²SCAN missed 31 measured shifts between two lines of one element in one sample by 0.12 eV on average, or 25% of their mean size (HSE06 by 0.12 eV and PBEsol by 0.14 eV), and by 0.6 at most, and had the right sign in 24 of the 25 of 0.2 eV or more. It missed 6 distances between lines of unlike elements by 0.17 eV on average, or 0.06% (HSE06 by 0.16 eV and PBEsol by 0.24 eV), and by 0.3 at most. In a change of those from one species or surface to another it missed by 0.23 eV, or 25% of the changes' mean size. That met our own marks. On the molecules by which we chose the PAW files, r²SCAN's shifts differed on average from those of all-electron PySCF, whose whole core relaxes, by 0.04 eV for N (1%; 8 molecules; 0.02 eV in the final-state part alone), 0.03 eV for O (2%; 8 molecules; 0.05 eV in the final-state part alone) and 0.18 eV for Si (7%; 6 molecules; 0.11 eV in the final-state part alone). In tests on a few insulators and semiconductors, a line moved by 0.03 eV on average and 0.16 at most with the holes twice as far apart, at the same coverage (21 holes, in PBEsol); by 0.03 eV on average and 0.10 at most with a thicker slab (9 holes, in PBEsol); by 0.01 eV on average and 0.08 at most with a finer k-mesh (15 holes, in PBEsol); by 0.03 eV on average and 0.13 at most with a cutoff of 600 eV and exact projectors (9 holes, in r²SCAN). No shift of a surface species from a free molecule was checked against measurements, and such a one also has the error of the face's vacuum level. The lines are for this coverage, and include the field of the species in the other cells. In three PBEsol tests outside metals, a quarter of the coverage moved a line by 0.14 to 0.37 eV, or 14 to 27% of the species' change to the vacuum level. A line also depends on its structure: bonds 0.02 Å shorter moved one molecule's Hf 4f by 0.22 eV.", "substrate": {"about": "Its own lines are of a hole on one atom near the clean slab's middle, which is only 4 Å under its outermost atoms, moved by their initial-state shifts to the mean of that element's atoms there.", "binding_energy_eV": {"Si 2p3/2": {"r²SCAN": 104.24, "HSE06": 104.29, "PBEsol": 104.34}}, "standard_deviation_of_those_atoms'_levels_in_r²SCAN_eV": {"Si": 0.17}, "electronic_permittivity_in_the_slab's_middle_in_r²SCAN": 12.4, "change_of_the_vacuum_level_from_the_clean_face's_in_r²SCAN_eV": 0.71}, "lines": [{"line": "N 1s", "atom": "N1", "which_is": "N in N2O, bonded to O and N, and to Si of the surface", "atoms_like_it_with_itself": 1, "bond_lengths_ang": {"O": [1.22], "N": [1.3], "surface Si": [1.94]}, "height_over_the_clean_face's_outermost_heavy_atom_ang": 1.3, "doubt": "Its energy was slow to settle, probably as electrons drifted into a level that the hole pulls down. So every functional's value may include some or all of that transfer, and a measured line may be split, or lie higher. ", "binding_energy_eV": {"r²SCAN": 406.85, "HSE06": 407.02, "PBEsol": 406.8}, "shifts": [{"from": "free N2O's N bonded to N and O", "eV": {"r²SCAN": -5.75, "HSE06": -5.84, "PBEsol": -5.59}, "initial-state_part_in_r²SCAN_eV": -1.42, "final-state_part_in_r²SCAN_eV": -4.33}], "in_r²SCAN": {"bader_charge_without_and_with_the_hole_e": [-0.12, -0.44], "species'_gain_of_bader_electrons_with_the_hole": 0.51, "correction_for_the_hole's_images_already_included_eV": 2.41}}, {"line": "O 1s", "atom": "O2", "which_is": "O in N2O, bonded to N", "atoms_like_it_with_itself": 1, "bond_lengths_ang": {"N": [1.22]}, "height_over_the_clean_face's_outermost_heavy_atom_ang": 2.3, "doubt": "Its energy was slow to settle, probably as electrons drifted into a level that the hole pulls down. So every functional's value may include some or all of that transfer, and a measured line may be split, or lie higher. ", "binding_energy_eV": {"r²SCAN": 535.85, "HSE06": 535.68, "PBEsol": 535.93}, "shifts": [{"from": "free N2O's O bonded to N", "eV": {"r²SCAN": -5.96, "HSE06": -6.0, "PBEsol": -5.89}, "initial-state_part_in_r²SCAN_eV": -2.21, "final-state_part_in_r²SCAN_eV": -3.75}], "in_r²SCAN": {"bader_charge_without_and_with_the_hole_e": [-0.49, -0.36], "species'_gain_of_bader_electrons_with_the_hole": 0.46, "correction_for_the_hole's_images_already_included_eV": 2.56}}, {"line": "N 1s", "atom": "N3", "which_is": "N in N2O, bonded to N, and to Si of the surface", "atoms_like_it_with_itself": 1, "bond_lengths_ang": {"N": [1.3], "surface Si": [1.8]}, "height_over_the_clean_face's_outermost_heavy_atom_ang": 1.3, "doubt": "Its energy was slow to settle, probably as electrons drifted into a level that the hole pulls down. So every functional's value may include some or all of that transfer, and a measured line may be split, or lie higher. ", "binding_energy_eV": {"r²SCAN": 402.44, "HSE06": 402.43, "PBEsol": 402.55}, "shifts": [{"from": "free N2O's N bonded to N", "eV": {"r²SCAN": -6.08, "HSE06": -6.3, "PBEsol": -5.92}, "initial-state_part_in_r²SCAN_eV": -1.83, "final-state_part_in_r²SCAN_eV": -4.25}], "in_r²SCAN": {"bader_charge_without_and_with_the_hole_e": [-0.84, -0.84], "species'_gain_of_bader_electrons_with_the_hole": 0.47, "correction_for_the_hole's_images_already_included_eV": 2.48}}, {"line": "Si 2p3/2", "atom": "Si4", "which_is": "surface Si bonded to 3 Si, and to N of the species", "atoms_like_it_with_itself": 2, "bond_lengths_ang": {"Si": [2.33, 2.34, 2.34], "species N": [1.8]}, "height_over_the_clean_face's_outermost_heavy_atom_ang": -0.4, "binding_energy_eV": {"r²SCAN": 104.51, "HSE06": 104.57, "PBEsol": 104.57}, "shifts": [{"from": "the substrate's own line", "eV": {"r²SCAN": 0.27, "HSE06": 0.28, "PBEsol": 0.23}, "initial-state_part_in_r²SCAN_eV": 0.1, "final-state_part_in_r²SCAN_eV": 0.17}], "in_r²SCAN": {"bader_charge_without_and_with_the_hole_e": [0.78, -0.45], "correction_for_the_hole's_images_already_included_eV": 2.29}}], "agreement_of_the_functionals": {"shifts_whose_sign_they_agree_on": 4, "shifts_whose_sign_they_disagree_on": 0, "their_mean_span": "0.20 eV, or 4% of the shifts' mean size"}, "clean_face's_top_atoms'_binding_energies_in_r²SCAN_eV": ["Si bonded to 3 Si, 0.0 Å deep: 103.74", "Si bonded to 4 Si, 1.5 Å deep: 104.27", "Si bonded to 3 Si, 0.7 Å deep: 104.46"], "structure": {"about": "In Å, with z along the outward normal. The atoms with lines are numbered, and the rest of the species and the slab's nearest atoms follow.", "cell_ang": [[10.872, 0.0, 0.0], [0.0, 10.872, 0.0], [0.0, 0.0, 22.0]], "atoms": ["N1 0.00 0.00 0.00", "O2 -0.49 0.49 1.01", "N3 0.92 -0.92 0.01", "Si4 1.21 -1.22 -1.74", "Si -0.43 0.43 -1.85", "Si 0.38 -3.11 -2.83", "Si 3.11 -0.39 -2.83", "Si -0.95 -1.78 -4.31", "Si 1.77 0.94 -4.31"]}, "run_times": ["the ground state of a slab in VASP, in PBEsol and then r²SCAN, with its answer to a field (75 atoms): 399 s on 16 vCPUs (Intel Xeon).", "the ground state of a slab in VASP, in PBEsol and then r²SCAN and then HSE06 (75 atoms): 324 s on 16 vCPUs (Intel Xeon).", "a core hole of a slab in VASP, in PBEsol and then r²SCAN, 4 runs (75 atoms): 172 to 301 s each on 16 vCPUs (AMD EPYC, Intel Xeon).", "a core hole of a slab in VASP, in PBEsol and then r²SCAN and then HSE06, 4 runs (75 atoms): 227 to 448 s each on 16 vCPUs (AMD EPYC)."]}